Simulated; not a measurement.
{"formula": "NaSc(SeO3)2", "space_group": "Pnma", "property": "the gap and the moments in HISS, a hybrid with two range separations", "method": {"name": "a middle-range hybrid, starting from the crystal as relaxed in r²SCAN", "program": "dft", "run_in": "HISS", "in_general": "HISS has exact exchange only at middle range (Lucero et al., 2012). Spin–orbit coupling and zero-point motion are left out. Allowing for those, in our tests it usually beat HSE06 in main-group semiconductors above 1.5 eV (tetrahedral ones mostly within 0.3), copper and silver halides, and wide-gap ionic crystals, though there it stays too narrow. Narrower gaps were too wide, and transition-metal oxides' by up to 3 eV. The DFT code gives the levels and the moments, and our own scripts find the band edges among them.", "caveats": ["The authors of HISS fitted its three parameters partly to the band gaps of a small set of solids, and this crystal may have been among them."]}, "notes": ["The DFT code calculated the crystal as relaxed in r²SCAN, with no atom moved, in HISS, which has exact exchange only at middle range, on PBE: at most 36%, where two electrons are 0.8 Å apart, and none where they meet or are far apart."], "values": {"band_gap_by_HISS_in_eV": 6.05, "excess_of_the_least_direct_gap_over_the_band_gap_by_HISS_in_eV": 0.02}, "structure": {"cell": {"a": 12.793, "b": 5.497, "c": 8.149}, "sites": [["Na", "4c", 0.1073, 0.25, 0.0129], ["Sc", "4c", 0.4008, 0.25, 0.2008], ["Se", "4c", 0.2081, 0.25, 0.4952], ["Se", "4c", 0.4293, 0.25, 0.7826], ["O", "4c", 0.336, 0.25, 0.4383], ["O", "4c", 0.476, 0.25, 0.9766], ["O", "8d", 0.0037, 0.5131, 0.1974], ["O", "8d", 0.2102, 0.0079, 0.625]], "relaxed_in": "r²SCAN", "starting_structure": "a measured one from the Crystallography Open Database"}, "notes_on_the_results": {"notes": ["Band gap (HISS): 6.05 eV, indirect, from Γ to a point near k = (0, 0, 0.33). At their nearest, the two edges' k-points lie 0.26 Å⁻¹ apart. The least direct gap is 6.07 eV, at Γ. r²SCAN's own gap is 4.32 eV, from Γ to the zone-boundary point k = (0, 0, 0.5), and its least direct gap is 4.37 eV. Here k is in the reciprocal axes of the conventional cell."]}, "run_times": {"this_calculation": ["HISS single point with band energies (40 atoms, 18 k-points, bands at 6 k-points): 4.5 min on 32 vCPUs (AMD EPYC)."]}}